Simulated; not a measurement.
{"material": "amorphous Si₀.₆La₀.₄O₁.₈ on 4H-SiC", "family": "amorphous insulators on GaN and silicon carbide", "design": {"channel": "4H-SiC", "host": "Si", "guest": "La", "share": 0.4, "nitrogen": 0}, "what": "one cell of amorphous Si₀.₆La₀.₄O₁.₈", "formula": "La16O72Si24", "method": "Quenched from the melt with the learned potential PET-MAD, which also gave the vibrations, and relaxed with its cell in r²SCAN (our DFT code). The gap with vibrations is from one snapshot, so its difference from the gap at rest is noisy. A gap is at Γ. It passes over one filled level for every 20 anions, and up to as many empty ones that are spread over fewer than ten atoms. The optical permittivity is from r²SCAN in VASP.", "check_against_measurements": {"summary": "Barriers for holes were compared with 18 photoemission values from three groups, mostly of simple oxides on GaN. A change of insulator within one group's values was 0.63 eV off, against 1.03 eV for predicting no change, but among the metal oxides alone it was hardly better than predicting no change. Barriers for electrons failed the same check (1.6 eV off, no better than no change), and oxynitrides, the interface's own dipole and the other properties are unchecked.", "properties": {"barrier for holes": {"bar": "missed, with an error in a change of 0.63 eV, where 0.5 was allowed and predicting no change gives 1.03", "least_change_taken_as_resolved": "0.65 eV"}}, "failed": {"barrier for electrons": "an error in a change of 1.63 eV, against a bar of 0.50 and 1.60 for predicting no change"}}, "known_limit": "Against 12 measured cases on GaN and SiC, ten of this method's conduction edges were within about 0.8 eV, as often high as low. MgO's was about 3 eV too low, and that of an oxide of Al and Ti 1.5 eV too high. So a change in the barrier for electrons between insulators was no better than predicting none.", "caveats": ["By our own rule, a cell is partly crystallised if its cations' strongest Bragg peak is over half a perfect crystal's. Glassy ones have 0.15 to 0.4 of it, and some lie between.", "The hybrid's gaps of these glasses can miss those of real films by about 2 eV either way. Silica's is 9.9 eV against a measured 8.9 (Afanas'ev and Stesmans, 2000), and MgO's barriers on GaN are 2.3 eV for holes and 0.1 for electrons, against a measured 1.2 and 2.8 (Supardan and colleagues, 2019)."], "quench_ps": 13.8, "partly_crystallised": false, "density_g_cm3": 4.149, "optical_permittivity_zz": 3.063, "gap_ev": {"r2scan": 4.859, "hse06": 6.135, "dielectric_dependent_pbe0": 7.612, "dielectric_dependent_pbe0_with_vibrations": 7.229}, "cations": {"La": {"anions_around": 7.312, "median_bond_angstrom": 2.551}, "Si": {"anions_around": 4.0, "median_bond_angstrom": 1.63}}, "largest_force_left_ev_angstrom": 0.026, "structure_from_learned_potential": {"lattice_angstrom": [[11.767, 0.0, 0.0], [0.0, 11.767, 0.0], [0.0, 0.0, 11.767]], "sites_fractional": [["O", 0.6044, 0.5621, 0.3808], ["La", 0.769, 0.8745, 0.505], ["La", 0.3928, 0.9162, 0.9529], ["La", 0.7854, 0.08, 0.7759], ["Si", 0.6844, 0.7859, 0.783], ["O", 0.3998, 0.7841, 0.5456], ["O", 0.8073, 0.2025, 0.6106], ["O", 0.3187, 0.3837, 0.6003], ["Si", 0.0173, 0.1067, 0.9329], ["O", 0.1836, 0.7438, 0.6924], ["O", 0.1078, 0.8635, 0.0464], ["Si", 0.3736, 0.4032, 0.7221], ["La", 0.2935, 0.6146, 0.6037], ["O", 0.5044, 0.7559, 0.3447], ["O", 0.5763, 0.918, 0.0857], ["O", 0.2442, 0.9591, 0.6201], ["O", 0.8589, 0.6238, 0.9747], ["O", 0.2662, 0.7498, 0.2005], ["O", 0.7149, 0.7587, 0.3189], ["La", 0.1472, 0.3242, 0.5143], ["Si", 0.274, 0.8854, 0.2295], ["Si", 0.9753, 0.3095, 0.7985], ["La", 0.9804, 0.9315, 0.1736], ["La", 0.1446, 0.9952, 0.4505], ["O", 0.792, 0.089, 0.1961], ["O", 0.1381, 0.5278, 0.5215], ["Si", 0.7836, 0.1424, 0.0663], ["O", 0.9752, 0.71, 0.264], ["O", 0.4673, 0.3979, 0.0882], ["La", 0.7954, 0.6571, 0.1704], ["O", 0.2498, 0.166, 0.3878], ["Si", 0.9071, 0.6705, 0.855], ["O", 0.8327, 0.0921, 0.4163], ["O", 0.2069, 0.5715, 0.0978], ["O", 0.5335, 0.2023, 0.5507], ["O", 0.3219, 0.6404, 0.4006], ["Si", 0.5345, 0.2447, 0.4195], ["O", 0.1805, 0.9137, 0.8383], ["Si", 0.5635, 0.5556, 0.805], ["O", 0.3753, 0.8514, 0.7629], ["Si", 0.6192, 0.6985, 0.4], ["O", 0.7231, 0.2595, 0.0535], ["Si", 0.8719, 0.1492, 0.297], ["Si", 0.3062, 0.6683, 0.0929], ["O", 0.9998, 0.1689, 0.8102], ["O", 0.6347, 0.345, 0.4234], ["O", 0.0121, 0.7582, 0.8754], ["O", 0.8457, 0.2819, 0.3029], ["Si", 0.697, 0.9051, 0.027], ["Si", 0.8934, 0.1206, 0.541], ["O", 0.9771, 0.9758, 0.9053], ["O", 0.4846, 0.4942, 0.7037], ["O", 0.334, 0.8829, 0.3596], ["O", 0.13, 0.1229, 0.0026], ["O", 0.3343, 0.232, 0.1775], ["Si", 0.4878, 0.1868, 0.8485], ["O", 0.9534, 0.4267, 0.1658], ["O", 0.9114, 0.7119, 0.4873], ["O", 0.9916, 0.4321, 0.393], ["O", 0.8369, 0.3114, 0.804], ["O", 0.0228, 0.1562, 0.5167], ["O", 0.1581, 0.9494, 0.2552], ["O", 0.6496, 0.7228, 0.5286], ["O", 0.4195, 0.3134, 0.3778], ["O", 0.3622, 0.9498, 0.1506], ["O", 0.8854, 0.0051, 0.6175], ["O", 0.2579, 0.3474, 0.0088], ["La", 0.1561, 0.5781, 0.3142], ["Si", 0.0748, 0.8723, 0.9167], ["Si", 0.5133, 0.5251, 0.0588], ["O", 0.4443, 0.205, 0.9807], ["O", 0.6219, 0.1976, 0.8123], ["O", 0.7367, 0.0365, 0.9867], ["O", 0.7997, 0.8497, 0.0979], ["O", 0.5579, 0.1526, 0.3227], ["O", 0.9554, 0.9019, 0.3784], ["La", 0.4712, 0.9672, 0.6188], ["Si", 0.9921, 0.7684, 0.3913], ["Si", 0.697, 0.4668, 0.4147], ["Si", 0.3845, 0.7613, 0.4131], ["O", 0.0192, 0.3644, 0.9205], ["O", 0.2849, 0.4832, 0.79], ["O", 0.6761, 0.4791, 0.8105], ["O", 0.9162, 0.1546, 0.0199], ["O", 0.7901, 0.4868, 0.3105], ["O", 0.5891, 0.6871, 0.7709], ["O", 0.3128, 0.7359, 0.9762], ["O", 0.0314, 0.3598, 0.6851], ["O", 0.4263, 0.2917, 0.78], ["O", 0.6729, 0.8346, 0.9116], ["La", 0.7931, 0.4213, 0.9674], ["La", 0.149, 0.5219, 0.912], ["La", 0.5391, 0.9713, 0.2797], ["Si", 0.3763, 0.2987, 0.0594], ["O", 0.4926, 0.5478, 0.9223], ["O", 0.2103, 0.365, 0.3028], ["O", 0.9666, 0.5667, 0.7886], ["O", 0.4313, 0.615, 0.1249], ["O", 0.5917, 0.9531, 0.4665], ["O", 0.1246, 0.7618, 0.4215], ["La", 0.1067, 0.2773, 0.1235], ["La", 0.9491, 0.5454, 0.5871], ["O", 0.0001, 0.1272, 0.2554], ["O", 0.6719, 0.899, 0.7047], ["La", 0.6616, 0.3326, 0.6536], ["Si", 0.3089, 0.2658, 0.3122], ["Si", 0.9037, 0.4062, 0.2924], ["Si", 0.2437, 0.8629, 0.7207], ["O", 0.4496, 0.0609, 0.8128], ["O", 0.6474, 0.5379, 0.084], ["O", 0.7617, 0.4752, 0.5355], ["O", 0.8123, 0.7314, 0.7716]]}, "structure_after_r2scan": {"lattice_angstrom": [[11.84, -0.302, -0.104], [-0.302, 11.66, 0.195], [-0.104, 0.195, 11.748]], "sites_fractional": [["O", 0.6164, 0.559, 0.3689], ["La", 0.7684, 0.8738, 0.505], ["La", 0.4084, 0.8901, 0.9423], ["La", 0.7696, 0.0743, 0.7804], ["Si", 0.6795, 0.8029, 0.7839], ["O", 0.405, 0.7848, 0.5345], ["O", 0.8074, 0.2047, 0.6178], ["O", 0.3217, 0.3785, 0.6097], ["Si", 0.9915, 0.1125, 0.9347], ["O", 0.1894, 0.7174, 0.7095], ["O", 0.115, 0.872, 0.0404], ["Si", 0.3718, 0.4011, 0.7348], ["La", 0.3091, 0.6082, 0.5993], ["O", 0.5071, 0.7456, 0.3361], ["O", 0.573, 0.8377, 0.0798], ["O", 0.2371, 0.9371, 0.6083], ["O", 0.847, 0.6394, 0.9712], ["O", 0.2648, 0.7408, 0.1857], ["O", 0.7155, 0.7706, 0.3198], ["La", 0.1494, 0.3254, 0.5185], ["Si", 0.2785, 0.8797, 0.2128], ["Si", 0.9759, 0.3305, 0.8022], ["La", 0.9921, 0.951, 0.1639], ["La", 0.1393, 0.9993, 0.4402], ["O", 0.8172, 0.0896, 0.2022], ["O", 0.148, 0.5268, 0.5235], ["Si", 0.7667, 0.1386, 0.0793], ["O", 0.9664, 0.7077, 0.2611], ["O", 0.4786, 0.3849, 0.1026], ["La", 0.7847, 0.6682, 0.1698], ["O", 0.2538, 0.1668, 0.4036], ["Si", 0.8968, 0.6853, 0.8507], ["O", 0.8362, 0.0902, 0.4279], ["O", 0.1965, 0.5483, 0.0958], ["O", 0.5352, 0.1873, 0.5491], ["O", 0.3191, 0.6391, 0.3958], ["Si", 0.5377, 0.2373, 0.4177], ["O", 0.1909, 0.9064, 0.8306], ["Si", 0.5627, 0.557, 0.8143], ["O", 0.3783, 0.8412, 0.7524], ["Si", 0.6213, 0.6955, 0.3958], ["O", 0.7407, 0.2683, 0.0725], ["Si", 0.8904, 0.1466, 0.3104], ["Si", 0.2992, 0.647, 0.0896], ["O", 0.9984, 0.1906, 0.8194], ["O", 0.6414, 0.339, 0.4251], ["O", 0.0138, 0.7638, 0.8707], ["O", 0.8646, 0.2791, 0.3112], ["Si", 0.6862, 0.9002, 0.0344], ["Si", 0.8921, 0.1224, 0.555], ["O", 0.9906, 0.9819, 0.8897], ["O", 0.4814, 0.5011, 0.7108], ["O", 0.3472, 0.8783, 0.3397], ["O", 0.0675, 0.1376, 0.0429], ["O", 0.3347, 0.2239, 0.1878], ["Si", 0.4907, 0.1826, 0.8575], ["O", 0.9589, 0.4378, 0.1646], ["O", 0.9016, 0.7151, 0.4843], ["O", 0.9961, 0.4456, 0.3913], ["O", 0.8384, 0.3327, 0.8027], ["O", 0.0231, 0.1581, 0.5344], ["O", 0.1687, 0.9424, 0.2484], ["O", 0.6447, 0.7137, 0.5269], ["O", 0.4279, 0.3117, 0.3798], ["O", 0.3667, 0.9444, 0.1285], ["O", 0.8756, 0.0045, 0.6327], ["O", 0.28, 0.3269, 0.0009], ["La", 0.1463, 0.5839, 0.3137], ["Si", 0.0816, 0.8806, 0.9103], ["Si", 0.5125, 0.5169, 0.0655], ["O", 0.4586, 0.1921, 0.9929], ["O", 0.6238, 0.2014, 0.8205], ["O", 0.6669, 0.0396, 0.0524], ["O", 0.8039, 0.8636, 0.0901], ["O", 0.5541, 0.1482, 0.3194], ["O", 0.9557, 0.9039, 0.3699], ["La", 0.4715, 0.9726, 0.602], ["Si", 0.9839, 0.7688, 0.3848], ["Si", 0.7049, 0.4639, 0.4087], ["Si", 0.3904, 0.7593, 0.4026], ["O", 0.0222, 0.3914, 0.9204], ["O", 0.2812, 0.4793, 0.7927], ["O", 0.6748, 0.4867, 0.8121], ["O", 0.8571, 0.1118, 0.9765], ["O", 0.7941, 0.4812, 0.303], ["O", 0.5871, 0.6971, 0.7986], ["O", 0.297, 0.7076, 0.9644], ["O", 0.0344, 0.3791, 0.6872], ["O", 0.4286, 0.2909, 0.793], ["O", 0.686, 0.8878, 0.895], ["La", 0.7991, 0.431, 0.9691], ["La", 0.148, 0.5744, 0.8772], ["La", 0.5491, 0.9661, 0.2655], ["Si", 0.389, 0.2817, 0.0675], ["O", 0.4901, 0.5345, 0.9279], ["O", 0.2181, 0.3652, 0.306], ["O", 0.9451, 0.582, 0.7819], ["O", 0.4231, 0.5996, 0.1234], ["O", 0.5909, 0.9475, 0.4524], ["O", 0.1147, 0.7566, 0.4206], ["La", 0.1275, 0.325, 0.1096], ["La", 0.9595, 0.551, 0.582], ["O", 0.0186, 0.1218, 0.2864], ["O", 0.6554, 0.9024, 0.6892], ["La", 0.6687, 0.3385, 0.6576], ["Si", 0.3118, 0.2654, 0.3186], ["Si", 0.9095, 0.4102, 0.2895], ["Si", 0.2452, 0.8486, 0.7169], ["O", 0.4515, 0.056, 0.8171], ["O", 0.6456, 0.5423, 0.0881], ["O", 0.7694, 0.4771, 0.5305], ["O", 0.8065, 0.7577, 0.7721]]}, "run_times": ["r²SCAN and HSE06 on the channel's crystal in our DFT code (8 atoms): 8 s on 16 vCPUs (Intel Xeon).", "melt, quench and vibrations of the glass with PET-MAD, 6 runs (112 atoms): 1,949 to 2,708 s each on 4 vCPUs (AMD EPYC).", "r²SCAN relaxation of the glass in our DFT code, 6 runs (112 atoms): 209 to 543 s each on 16 vCPUs (AMD EPYC).", "levels of the glass in our DFT code, once with HSE06 and twice with dielectric-dependent PBE0, 6 runs (112 atoms): 307 to 638 s each on 16 vCPUs (AMD EPYC).", "melt and quench of the insulator on the channel with PET-MAD, 10 runs (278 atoms): 649 to 1,363 s each on 16 vCPUs (AMD EPYC, Intel Xeon).", "r²SCAN relaxation of the stack in our DFT code, 10 runs (374 atoms): 213 to 959 s each on 16 vCPUs (AMD EPYC, Intel Xeon)."]}